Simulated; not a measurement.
{"formula": "BaSr2MoN4", "space_group": "Pmn2_1", "property": "effective masses", "method": {"name": "r²SCAN without spin–orbit coupling or phonons, as the bare bands' conductivity masses, averaged over each edge's carriers at 300 K", "program": "The DFT code and BoltzTraP2 26.3.1", "known_error": "In our tests against HSE06 with spin–orbit coupling, r²SCAN's mean masses were 8% off for the electrons of 12 semiconductors and 13% off for the holes of nine, which were mostly too light."}, "notes": ["A carrier's mass is the harmonic mean over directions.", "The distance to the next band is the least at one k-point, among the states within 0.1 eV of the edge.", "Coordinates of k are in the reciprocal axes of the conventional cell.", "The remaining notes are on the crystal's structure and ground state.", "The gap in r²SCAN is typically 20 to 30% too narrow, by our tests."], "structure": {"cell": {"a": 8.164, "b": 6.76, "c": 5.87}, "sites": [["Ba", "2a", 0, 0.1466, 0], ["Sr", "4b", 0.2439, 0.3244, 0.4931], ["Mo", "2a", 0, 0.8122, 0.4666], ["N", "2a", 0, 0.0862, 0.5237], ["N", "2a", 0, 0.7944, 0.1519], ["N", "4b", 0.1937, 0.6887, 0.5668]], "relaxed_in": "r²SCAN", "starting_structure": "a calculated one from the Alexandria database"}, "values": {"electron_mass_mₑ": 1.2, "electron_masses_by_direction_mₑ": {"along b": 1.2, "along a": 1.2, "along c": 1.3}, "electron_density_of_states_mass_mₑ": 1.8, "effective_density_of_conduction_states_at_300_K_per_cm3": 5.9e+19, "conduction_bottom_at": "near k = (0, 0.13, 0)", "distance_to_the_next_conduction_band_eV": 0.13, "hole_mass_mₑ": 2.5, "hole_masses_by_direction_mₑ": {"along a": 1.1, "along c": 3.9, "along b": 11}, "hole_density_of_states_mass_mₑ": 3.4, "effective_density_of_valence_states_at_300_K_per_cm3": 1.6e+20, "valence_top_at": "zone-boundary point k = (0, 0.5, 0)", "distance_to_the_next_valence_band_eV": 0.01}, "ground_state": {"method": "r²SCAN", "program": "dft", "energy_above_hull_meV_per_atom": 80, "magnetic_order": "none"}, "run_times": {"this_property": ["r²SCAN single point with band energies, 5 runs (16 atoms, 36 k-points): from 9 s (bands at 39 k-points) to 30 s (bands at 320 k-points) on 16 vCPUs (AMD EPYC), summing to 1.8 min.", "r²SCAN single point with band energies (16 atoms, 36 k-points, bands at 1 k-point): 13 s on 4 vCPUs (AMD EPYC).", "BoltzTraP2, band interpolation and Boltzmann transport (16 atoms, 9 bands, 467 irreducible k-points): 4 s on 4 vCPUs (AMD EPYC).", "Together these used 29 vCPU-minutes."]}}